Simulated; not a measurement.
{"formula": "NH4VO3", "space_group": "Pbcm", "property": "relaxed structure and formation energy", "method": {"name": "r²SCAN+rVV10", "program": "dft", "known_error": "On molecular and organic crystals with hydrogen in our tests, none with a Hubbard U, it put 14 formation energies 0.1 eV per atom below their measured enthalpies, and made volumes 5% too small, on average. Its competing phases and elements may have used any of our builds. Put on one zero, their energies agreed within 0.13 meV per atom in nine of ten, but about one magnetic run in fifty ended in another state."}, "notes": ["The hull is built from a list of measured and predicted phases of these elements, in the same method. Most of those were relaxed by a learned potential and then loosely by DFT, which in a few left the potential's cell as it was.", "In our tests the cohesive energies of 22 transition metals missed by 0.4 eV per atom on average, and a compound carries its elements' errors in proportion.", "The formation energy leaves out zero-point energy, which matters with so much hydrogen, and in our tests those of compounds rich in N–H bonds lay 0.06 to 0.19 eV per atom below their measured enthalpies.", "A label such as H1 counts that element's sites, in the structure's order.", "Our list of phases has no other structure of this formula, so none was compared.", "In our tests on thirteen oxides of pentavalent V, the gap in r²SCAN was from 13% narrower than the measured one to 30% wider, and more often wider."], "caution": "Some of these results are doubtful; see the notes after them.", "values": {"formation_energy_eV_per_atom": -1.389, "energy_above_hull_meV_per_atom": 0, "cohesive_energy_eV_per_atom": 4.46, "band_gap_eV": 3.48, "gap_is_direct": false, "least_direct_gap_eV": 3.55, "density_g_per_cm3": 2.41, "volume_Å3_per_atom": 8.97, "magnetic_order": "none", "dimensions_of_bonding": 1, "is_polar": false, "nearest_neighbours_Å": {"N–H": 1.02, "V–O": 1.63}, "neighbours": {"N": "4 H (2 at 1.02 and 2 at 1.04 Å)", "H1": "1 N at 1.04 Å, facing 1 O at 1.74 Å (N–H···O 171°)", "H2": "1 N at 1.04 Å, facing 1 O at 1.79 Å (N–H···O 179°)", "H3": "1 N at 1.02 Å, facing 1 O at 2.25 Å (N–H···O 149°)", "V": "4 O (1 at 1.63, 1 at 1.66 and 2 at 1.79 Å) [VO₄ tetrahedron]", "O1": "2 V at 1.79 Å (143° apart)", "O2 and O3": "1 V at 1.63 to 1.66 Å"}, "shortest_distances_of_other_pairs_Å": {"V–V": 3.4}, "lowest_mixture_of_other_formulas": [{"formula": "(NH4)2V3O8", "space_group": "P4bm", "share_of_atoms": 0.778, "formation_energy_eV_per_atom": -1.569, "structure_is_from": "the Materials Project"}, {"formula": "NH3·H2O", "space_group": "Pbca", "share_of_atoms": 0.173, "formation_energy_eV_per_atom": -0.675}, {"formula": "H2O", "space_group": "R-3", "share_of_atoms": 0.037, "formation_energy_eV_per_atom": -1.067, "structure_is_from": "the Materials Project"}, {"formula": "N2", "space_group": "P4_2/mnm", "share_of_atoms": 0.012, "formation_energy_eV_per_atom": -0.047, "structure_is_from": "the Materials Project"}], "energy_above_that_mixture_meV_per_atom": -12}, "measured": ["Measured: density 2.326 g/cm³ (relative density (water = 1)).", "Measured: formation enthalpy -1051 kJ/mol (rhombic, 298 K)."], "structure": {"cell": {"a": 4.764, "b": 11.743, "c": 5.77}, "sites": [["N", "4d", 0.0616, 0.0853, 0.25], ["H", "4d", 0.1108, 0.5309, 0.25], ["H", "4d", 0.2495, 0.0399, 0.25], ["H", "8e", 0.0558, 0.1367, 0.1067], ["V", "4d", 0.4572, 0.8263, 0.25], ["O", "4c", 0.423, 0.25, 0], ["O", "4d", 0.1147, 0.8291, 0.25], ["O", "4d", 0.4319, 0.4599, 0.25]], "relaxed_in": "r²SCAN+rVV10", "before_relaxation": {"source": "a calculated one from the Materials Project", "space_group": "Pbcm", "cell": {"a": 4.959, "b": 12.004, "c": 5.86}, "sites": [["N", "4d", 0.059, 0.0861, 0.25], ["H", "4d", 0.1035, 0.5303, 0.25], ["H", "4d", 0.2433, 0.0439, 0.25], ["H", "8e", 0.049, 0.1363, 0.1074], ["V", "4d", 0.4642, 0.8269, 0.25], ["O", "4c", 0.4188, 0.25, 0], ["O", "4d", 0.1279, 0.8307, 0.25], ["O", "4d", 0.4219, 0.4593, 0.25]]}}, "notes_on_the_results": {"notes": ["A learned potential took the relaxation's first steps, and DFT finished it. Its relaxation looked for no distortion of lower symmetry, except any that an order of spins or orbitals brings. A separate calculation of its harmonic phonons, in the same method, gave an imaginary mode. That may mean that the crystal would distort at 0 K. These values are for the structure as given.", "Through its 4 O, V shares corners with 2 V (V–O–V 143°). That count leaves out N.", "The strongest bonds, judged by their lengths, form chains and separate NH₄ groups, and the shortest contact between those is H–O at 1.74 Å. Between atoms other than H it is N–O at 2.77 Å.", "The formation energy is relative to N₂ molecules, H₂ molecules, bcc V and O₂ molecules.", "The relaxed crystal is itself among the listed phases, one from the Materials Project, and the Materials Project or the COD lists a sample in its space group.", "No moments survive from a start with parallel spins.", "The band gap is indirect, from a point near k = (0.5, 0, 0.42) to a point near k = (0, 0, 0.31). The least direct gap lies at a point near k = (0.5, 0, 0.26). Here k is in the reciprocal axes of the conventional cell."]}, "run_times": {"relaxation_and_ground_state": ["The learned potential PET-OMat, first guess at the structure, which DFT may not use (36 atoms): 12 s on 4 vCPUs (AMD EPYC).", "r²SCAN+rVV10 single point (36 atoms, 24 k-points, spin-polarised): 8 s on 16 vCPUs (AMD EPYC).", "r²SCAN+rVV10 relaxation, 2 runs (36 atoms): 17 s (24 k-points, 11 steps) and 17 s (120 k-points, 2 steps) on 16 vCPUs.", "r²SCAN+rVV10 single point with band energies, 3 runs (36 atoms, 36 k-points): from 9 s (bands at 44 k-points) to 10 s (bands at 72 k-points) on 16 vCPUs (AMD EPYC), summing to 28 s.", "Together these used 19 vCPU-minutes."]}}